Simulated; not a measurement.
{"formula": "Sb3Se4", "space_group": "C2/m", "property": "Mössbauer parameters", "of": {"nucleus": "121Sb"}, "method": {"name": "r²SCAN+rVV10", "program": "dft", "known_error": "In our tests its isomer shifts missed 16 measured ones by 0.5 mm/s on average, and its quadrupole couplings missed 83 measured ones of various elements, three of them Sb's, by 10% in the median."}, "notes": ["The parameters are for atoms at rest. Velocities are for the γ ray of 37.13 keV. The coupling is eQVzz, for the ground level's tabulated quadrupole moment Q of −543 mb (Stone, IAEA, INDC(NDS)-0833, 2021). A site's number counts its element's sites in the structure's order.", "The isomer shift is against InSb, from the density at the nucleus by a straight line that is fitted to the measured shifts of 16 sites. In our tests that line put InSb itself at +0.47 mm/s, and not at zero. How well it ranks similar crystals hasn't been tested.", "Spin–orbit coupling is left out, which can move the gradients at and beside Sb. In our tests it moved some heavy elements' by next to nothing, and Bi's in Bi₂Se₃ by over half.", "Where the asymmetry is near 1, the signs and Vzz's axis say little."], "caution": "The crystal's structure or ground state is in some doubt; see the notes after the results.", "values": {"sites": {"Sb1": {"isomer_shift_mm_per_s": -6.3, "quadrupole_coupling_mm_per_s": 12.45, "Vzz_1e21_V_per_m2": -28.4, "asymmetry": 0.11, "Vzz_axis": "at 82° to its shortest bond (to Se)"}, "Sb2": {"isomer_shift_mm_per_s": -6.82, "quadrupole_coupling_mm_per_s": 3.07, "Vzz_1e21_V_per_m2": -6.99, "asymmetry": 0.97, "Vzz_axis": "along b"}}, "mean_isomer_shift_mm_per_s": -6.65}, "structure": {"cell": {"a": 15.814, "b": 3.925, "c": 7.082, "beta": 112.61}, "sites": [["Sb", "2a", 0, 0, 0], ["Sb", "4i", 0.2578, 0, 0.2672], ["Se", "4i", 0.1356, 0, 0.4671], ["Se", "4i", 0.3779, 0, 0.0343]], "relaxed_in": "r²SCAN+rVV10", "starting_structure": "a calculated one from the Alexandria database"}, "ground_state": {"method": "r²SCAN+rVV10", "program": "dft", "energy_above_hull_meV_per_atom": 137, "magnetic_order": "none"}, "notes_on_the_results": {"notes": ["By Löwdin's projections, Sb1's valence shell holds 1.92 s and 2.65 p electrons, of which the p orbital along the axis of Vzz holds 1.09 electrons, and the two across it 0.78 each on average; Sb2's valence shell holds 1.92 s and 2.52 p electrons, of which the p orbital along the axis of Vzz holds 0.88 electrons, and the two across it 0.82 each on average. These counts move charge from anions to cations, so they compare only between sites with like neighbours, and to about 0.03 electron. In our tests such counts followed large changes of a gradient, but not always those of about 10%. In a few test crystals an s electron was worth about −19 mm/s of shift, and a p electron +1.", "The remaining notes are on the crystal's structure and ground state.", "Another structure of this formula, one built by analogy with a form of Bi₃Se₄, in space group R-3m, whose strongest bonds, judged by their lengths, form layers, lies 33 meV per atom below the crystal."]}, "run_times": {"this_property": ["r²SCAN+rVV10 single point with electric field gradients, 2 runs (7 atoms): 15 s (1,024 k-points) and 30 s (2,160 k-points) on 16 vCPUs (AMD EPYC).", "r²SCAN+rVV10 single point (7 atoms, 450 k-points): 16 s on 16 vCPUs (AMD EPYC).", "Together these used 16 vCPU-minutes."]}}